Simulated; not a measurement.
{"formula": "La3VO6", "space_group": "Cmc2_1", "property": "dielectric response", "method": {"name": "r²SCAN+U (U = 1 eV on V) finite displacements for the vibrations and the Born charges, by forces and Berry phases, and HSE06 perturbation theory for the electronic permittivity, at 0 K, in its magnetic order", "program": "dft", "known_error": "In our tests of this method on magnetic insulators in which HSE06 gave a value, most of them with a U, the electronic permittivity was typically 5% from the measured one (12 crystals, whose mean errors reached 10%), and the static one typically 7% (15, many measured at room temperature, whose mean errors reached 21%)."}, "notes": ["Perturbation theory here doesn't take r²SCAN with spin, so the electronic permittivity is HSE06's, on the same structure.", "The indices and the reflectance, at normal incidence, hold well below the gap and above the vibrations, and the polarisability is by Clausius and Mossotti's relation. A single permittivity is a mean over directions, and the single index and the reflectance follow from the mean electronic permittivity. The principal indices are listed lowest first, and the birefringence is their spread.", "Tensors have x along a and y in the plane of a and b, and a Born tensor is that of the atom at its site's listed position, with a row for each direction of the field. An element's sites are numbered in the structure's order.", "The listed frequencies are harmonic, at Γ and transverse, with each degenerate set given once. Stability away from Γ wasn't calculated.", "The static permittivity is for a cell that keeps its shape, so it leaves out any part from a piezoelectric strain.", "The remaining notes are on the crystal's structure and ground state.", "In our tests on oxides, the gap in r²SCAN with a U missed measured ones by 0.5 eV on average, and was about as often too wide as too narrow.", "r²SCAN+U can choose the wrong magnetic order, or give one to a crystal that really has none."], "caution": "Some of these results are doubtful; see the notes after them.", "structure": {"cell": {"a": 9.417, "b": 11.841, "c": 5.742}, "sites": [["La", "4a", 0, 0.1051, 0], ["La", "8b", 0.1945, 0.3928, 0.0368], ["V", "4a", 0, 0.3074, 0.5739], ["O", "4a", 0, 0.286, 0.2439], ["O", "4a", 0, 0.453, 0.7151], ["O", "8b", 0.1518, 0.2391, 0.7425], ["O", "8b", 0.1593, 0.012, 0.2712]], "relaxed_in": "r²SCAN+U (U = 1 eV on V)", "starting_structure": "a calculated one from the Alexandria database"}, "values": {"static_permittivity": 19.8, "electronic_permittivity": 4.04, "ionic_permittivity": 15.8, "refractive_index": 2.01, "principal_refractive_indices": [1.996, 2.003, 2.034], "birefringence": 0.038, "reflectance_below_the_gap": 0.113, "electronic_polarisability_Å3_per_formula_unit": 19.2, "static_permittivity_tensor": [[21.3, 0, 0], [0, 18.5, 0], [0, 0, 19.7]], "electronic_permittivity_tensor": [[3.98, 0, 0], [0, 4.01, 0], [0, 0, 4.14]], "born_charges_e": [{"site": "La1", "mean": 4.07, "tensor": [[3.76, 0, 0], [0, 4.21, -0.28], [0, -0.12, 4.24]]}, {"site": "La2", "mean": 4.21, "tensor": [[4.37, 0.44, 0.44], [0.32, 4.07, -0.04], [0.1, -0.1, 4.2]]}, {"site": "V", "mean": 3.27, "tensor": [[2.83, 0, 0], [0, 3.12, -0.01], [0, 0.18, 3.87]]}, {"site": "O1", "mean": -2.7, "tensor": [[-2.12, 0, 0], [0, -2.17, -0.18], [0, -0.2, -3.8]]}, {"site": "O2", "mean": -2.5, "tensor": [[-2.25, 0, 0], [0, -3.08, -0.28], [0, -0.15, -2.18]]}, {"site": "O3", "mean": -2.58, "tensor": [[-2.7, 0.51, -0.25], [0.61, -2.67, -0.03], [-0.09, -0.15, -2.38]]}, {"site": "O4", "mean": -2.7, "tensor": [[-2.78, -0.09, -0.17], [-0.07, -2.43, -0.17], [-0.16, -0.19, -2.89]]}], "infrared_active_frequencies_cm-1": [90, 101, 104, 112, 118, 122, 128, 151, 152, 158, 166, 171, 183, 194, 213, 213, 222, 225, 255, 256, 257, 267, 269, 270, 287, 288, 288, 290, 331, 333, 352, 353, 380, 430, 466, 478, 482, 505, 510, 520, 548, 563, 617, 639], "permittivity_that_each_adds": [0.39, 0.1, 0.38, 0.04, 0.01, 0.01, 0.0, 1.76, 2.4, 0.33, 0.11, 1.18, 0.28, 0.17, 0.11, 0.57, 0.02, 0.0, 0.43, 1.06, 1.37, 0.48, 0.15, 0.02, 1.08, 0.3, 1.11, 0.0, 0.37, 0.17, 0.25, 0.0, 0.07, 0.01, 0.15, 0.08, 0.03, 0.22, 0.31, 0.27, 0.01, 0.0, 0.0, 0.0], "other_optical_frequencies_cm-1": [64, 109, 126, 138, 151, 199, 234, 267, 294, 313, 344, 466, 564], "highest_polar_longitudinal_frequency_cm-1": 654}, "ground_state": {"method": "r²SCAN+U", "program": "dft", "energy_above_hull_meV_per_atom": 64, "magnetic_order": "ferromagnetic", "kind_of_order_is_decided_in_this_method": false}, "notes_on_the_results": {"notes": ["Of the 15.8 that the ions add to the mean permittivity, 2.40 comes from the vibration at 152 cm⁻¹ (kinetic energy 36% O, 33% V and 32% La), 1.76 from that at 151 cm⁻¹ (77% O and 13% La) and 1.37 from that at 257 cm⁻¹ (81% O and 10% V). The lowest vibration that adds 0.1 or more is at 90 cm⁻¹ (95% La), and adds 0.39. The polar vibrations' mean frequency, weighted by what each adds and taken over inverse squares, is 186 cm⁻¹.", "The lowest optical vibration's kinetic energy is 87% La, and the highest one's 95% O.", "Where the gap without exact exchange is narrow or closed, as it is here, HSE06's electronic permittivity can be far off.", "For comparison, the crystal was relaxed again and calculated wholly in PBEsol, with a U of 2.4 eV on V. Its volume there is 2.4% smaller. Its gap on the k-mesh is then 1.21 eV. That gives a mean electronic permittivity of 4.90 and a static one of 21.5, with the lowest vibration at 64 cm⁻¹. That relaxation, and any run in PBEsol with phonons or Berry phases, count in this record's times, but not in its values.", "The remaining notes are on the crystal's structure and ground state.", "The magnetic order is undecided, since the lowest states are too close to rank with confidence.", "The gap depends on the order: in r²SCAN+U and on the same k-points, another state, with opposed spins and no net moment, has a gap that is 0.11 eV wider."]}, "run_times": {"this_property": ["r²SCAN+U finite-difference Γ-point phonons with their ground state (20 atoms, 80 k-points, spin-polarised): 12 min on 16 vCPUs (AMD EPYC).", "r²SCAN+U single point with Berry-phase polarisation, 35 runs (20 atoms, 175 k-points, spin-polarised): 37 s to 2.5 min each on 16 vCPUs, summing to 43 min.", "HSE06 single point (20 atoms, 32 k-points, spin-polarised): 7.3 min on 16 vCPUs (AMD EPYC).", "HSE06 DFPT permittivity and Born charges with their ground state (20 atoms, 32 k-points, further k-points of its own for the field's response, spin-polarised): 5.2 min on 32 vCPUs (AMD EPYC).", "PBEsol+U single point, 5 runs (20 atoms, spin-polarised): from 14 s (16 k-points, light settings) to 68 s (120 k-points) on 4 vCPUs (AMD EPYC), summing to 2.5 min.", "PBEsol+U search for the lowest filling of the orbitals, 2 runs (20 atoms, 8 k-points, spin-polarised, light settings): 11 to 33 s each on 4 vCPUs (AMD EPYC).", "PBEsol+U relaxation (20 atoms, 32 k-points, spin-polarised, 6 steps): 24 s on 16 vCPUs (AMD EPYC).", "PBEsol+U single point with band energies, 2 runs (20 atoms, 120 k-points, spin-polarised): 25 s (bands at 4 k-points) and 51 s (bands at 56 k-points) on 16 vCPUs (AMD EPYC).", "PBEsol+U DFPT Γ-point phonons, permittivity and Born charges with their ground state (20 atoms, 90 k-points, further k-points of its own for the field's response, spin-polarised): 2.6 min on 16 vCPUs (AMD EPYC).", "Together these used 21 vCPU-hours."]}}